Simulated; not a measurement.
{"formula": "Sc2GeP", "space_group": "R-3m", "property": "optical response and colour of a metal", "method": {"name": "r²SCAN", "program": "dft", "known_error": "In our tests on 21 metals, its reflectance near 633 nm missed the measured one by 4 percentage points in the median, but by 19 to 28 in copper, TiN and AuAl₂, and in an earlier test by 38 in VN."}, "notes": ["The spectrum is that of independent particles, without local fields or spin–orbit coupling. The free electrons' damping isn't calculated, but taken as 0.1 eV. The transitions between bands are smeared by 0.1 eV, and their lifetimes, which would smooth peaks and dips, are left out.", "A reflectance is a flat surface's at normal incidence, and the colour is that of its mirror reflection in daylight. They and ε are means over polarisations. The film is free-standing and has that mean ε, and the sunlight is AM1.5G. The sphere is far smaller than the wavelength, and a value for a range is a mean over photon energy. The dip is the lowest clear local minimum from 390 to 750 nm, and its place is only rough.", "The lowest plasmon is taken as the first energy at which ε₁ rises through zero with an ε₂ under 2, or under 5 if that zero is sharp. The strongest peak of energy loss can lie far higher. Over 8 eV ε₁ often grazes zero, so the plasmon can be many eV wide, and another zero could have counted. Its energy hasn't been tested against measurement."], "values": {"unscreened_plasma_energy_of_free_electrons_eV": 4.19, "least_unscreened_plasma_energy_over_polarisations_eV": 2.46, "polarisation_of_plasmon_and_onset": "across c", "lowest_plasmon_eV": 16.84, "interband_onset_eV": 0.34, "reflectance_percent": {"450 nm": 43, "550 nm": 44, "633 nm": 49, "650 nm": 46}, "permittivity_at_633_nm": {"ε1": 5.8, "ε2": 19}, "dip_in_reflectance": {"wavelength_nm": 510, "reflectance_percent": 40}, "interband_ε2": {"0.5 eV": 6.7, "0.75 eV": 35, "1 eV": 23, "1.25 eV": 15, "1.5 eV": 14, "2 eV": 19, "3 eV": 13, "5 eV": 7.9}, "colour_CIELAB": {"L*": 73, "a*": 6, "b*": 4, "C*": 7}, "sunlight_absorbed_by_an_opaque_piece_percent": 49, "daylight_through_a_10_nm_film_percent": 32, "width_of_hyperbolic_range_eV": 0.07, "absorption_of_a_small_sphere_in_water_um2_per_um3": {"400 to 700 nm": 16, "700 to 1350 nm": 7.4}, "mean_interband_ε2_from_800_to_2500_nm": 21}, "structure": {"cell": {"a": 3.683, "c": 20.203}, "sites": [["Sc", "6c", 0, 0, 0.2424], ["Ge", "3a", 0, 0, 0], ["P", "3b", 0, 0, 0.5]], "relaxed_in": "r²SCAN", "starting_structure": "a calculated one from the Alexandria database"}, "ground_state": {"method": "r²SCAN", "program": "dft", "energy_above_hull_meV_per_atom": 108, "magnetic_order": "none"}, "notes_on_the_results": {"notes": ["The free electrons' plasma energy is 4.19 eV (4.8 across c and 2.5 along c). The plasmon is given for light polarised across c, where the crystal conducts best. That polarisation's ε₁ first rises through zero at 1.72 eV, but with an ε₂ of 11 that is too damped to count as a plasmon. The lowest zero that is sharp, or has little loss, is the plasmon at 16.84 eV.", "Up to 8 eV, the mean ε₂ of the transitions between bands has local peaks of 34 at 0.8 eV and 19 at 2.0 eV. For light polarised across c, the ε₂ of the transitions between bands first reaches 1 at 0.34 eV. A clear window, in which it stays under 1 just above the plasmon, is looked for only where the plasmon lies under 5 eV.", "At 633 nm, depending on the polarisation, it reflects 47% across c and 52% along c, a contrast of 5 points.", "Between 0.5 and 5 eV, a small sphere of it in water absorbs with its most prominent peak at 1.72 eV, where its cross-section for each volume is 12 μm² per μm³ and ε is −0.11 + 11i for the polarisation that absorbs most. By 5 eV that cross-section has risen further, to 62. The sphere's plasmon needs ε₁ near −3.5 and a small ε₂.", "From 0.48 eV to 0.55 eV the crystal is hyperbolic: ε₁ is negative for one polarisation and positive for another, and in both larger in size than ε₂. The loss matters least at 0.51 eV, where ε is −41 + 26i across c and 14 + 8.4i along c. Its lower end is set by the positive ε₁, and just beyond it ε is 8.0 + 8.1i along c. Its upper end is set by the negative ε₁, and just beyond it ε is −25 + 28i across c.", "The remaining notes are on the crystal's structure and ground state.", "Another structure of this formula, one from Alexandria in space group Cmcm, lies 103 meV per atom below the crystal."]}, "run_times": {"this_property": ["r²SCAN single point with independent-particle optics (4 atoms, 864 k-points, 55 bands, k·p interpolation between the k-points): 49 s on 4 vCPUs (Intel Xeon)."]}}